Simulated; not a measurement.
{"what": "Decomposition of Al(CH3CH(CH3)O)Cl2 in the gas", "formula": "AlC3H7OCl2", "about": "The first step by which one uncharged molecule falls into two, in the gas, which competes with atomic layer deposition. Routes of several steps, chains of radicals, reactions between molecules and those on surfaces weren't searched, and any of them can be far faster. The molecule is a precursor, a co-reactant or a possible by-product of a cycle that deposits a conductor, and may never have been made. Formulas show which atoms are joined, and no multiple bonds.", "method": {"program": "The DFT code, in Gaussian basis sets, with all electrons and scalar relativity (X2C), but for the values that are marked as in plane waves.", "search": "The learned potential OrbMol-v2 searched each species' shapes, conformers and spins. It also ranked the breaking of every bond outside a ring, and the usual eliminations, in which an atom or group moves through a ring of up to six to another that then leaves. It sought the saddles of up to six with low products. DFT followed the loss of each ligand from a metal, and what the potential found likeliest of the rest. Retro-ene steps, those that break two bonds of a ring, and most within one alkyl group weren't searched.", "structures": "The lowest few forms of each low spin, and the saddles, were relaxed in PBE0-D3(BJ), which also gave the harmonic vibrations. That used x2c-TZVPPall on C and H, and the energies' basis on other atoms.", "energies": "Single points on those structures, each with a search for lower electronic states, in x2c-TZVPPall (quadruple zeta from K on) with added diffuse functions, and with no counterpoise correction. Open shells are unrestricted, and so is a singlet where that lowers it. Each species has the spin that is lowest in ωB97M-V, which is the main method, and a saddle has the molecule's. ωB97M(2) is a double hybrid, which can fail badly for a partly filled d shell.", "CCSD(T)": "On restricted Hartree–Fock orbitals, in x2c-TZVPPall, plus MP2's change on going to x2c-QZVPPall with added diffuse functions. Hf to Hg instead have cc-pwCVTZ-PP and cc-pwCVQZ-PP, with core potentials. The valence is correlated, with any shells just under it. It isn't extrapolated to a complete basis.", "plane_waves": "Four functionals that are used on metals' surfaces are shown for comparison, and enter no rate. They are PAW single points on the same structures and spins, with 10 Å or more between periodic images, and cutoffs centred on 510 or 570 eV. RPBE has no dispersion, and optB88-vdW is close kin to rev-vdW-DF2, so their agreement shows little.", "thermal_terms": "An ideal gas of rigid rotors with unscaled harmonic vibrations, in one conformer. The entropy of modes under about 100 cm⁻¹ is damped by Grimme's formula. All the methods share these terms, and the spin–orbit shift.", "charges_and_bond_orders": "Intrinsic charges come from the DFT code's own form of intrinsic atomic orbitals, and bond orders are Wiberg–Mayer indices in similar orbitals.", "rates": "A channel with a saddle has transition-state theory's rate, with no tunnelling. One without is a rough ceiling, as no path was calculated: the equilibrium constant, times the rate at which its products would rejoin at every collision of hard spheres 5 Å across. That ceiling and kT/h cap every channel. A barrier to rejoining, a change of spin or the need to line up can make the real rate lower by powers of ten. Each is then slowed to 100 Pa of N2 by Lindemann and Hinshelwood's formula, with strong collisions and harmonic states. They're forward rates alone, and an error of 10 kJ/mol changes one 8-fold at 300 °C. The shared entropies' error can be tenfold too, and isn't in the spread."}, "check_against_measurements": "A check on 9 measured activation energies (of β-hydride elimination from alkyls of B, Al and Ga, and of the decay of SiH4, Si2H6 and GeH4) missed its marks, as only 5 gave a saddle in PBE0. With ωB97M-V added for such saddles, 9 of the same cases give one, and ωB97M-V is off by a mean of 10 kJ/mol (6.3%), and most on Si2H6, whose saddle lies under its products. Its changes between like molecules are 83% off, and too few are clear for a verdict. On 36 measured main-group bond enthalpies (nearly all to H, halogens or alkyls, and none of them to Ga or In), ωB97M-V is off by a mean of 10 kJ/mol (3.1%), and passes the marks that were set beforehand. Those had too few cases like this molecule's fastest channel to check it. Against 5 measured rates of silanes' and aluminium alkyls' eliminations at high pressure, the rates were off by a mean factor of 18.1 in ωB97M-V, 19.8 in PBE0-D3(BJ) and 86.0 in r²SCAN-D4. As free-energy barriers, in ωB97M-V, 8 differences between them of over 0.2 eV (0.68 on average) were 29% off, and 100% had the right sign. So ωB97M-V missed our pass mark (tenfold, with differences under 50% off and 85% right in sign). No transition metal's rate was checked, nor the slowing at low pressure.", "searched": {"starts_of_the_molecule": 36, "channels_ranked_by_the_learned_potential": 13, "saddles_sought": 5, "saddles_that_it_found": 4}, "channels": [{"reaction": "Al(CH3CH(CH3)O)Cl2 → AlHCl2 + CH3C(CH3)O", "how": "H moves from C to Al through a ring of 4 atoms, and the bond between that Al and O breaks", "products_less_the_molecule": {"enthalpy_at_298_K_kJ_per_mol": {"ωB97M-V": 175.7, "PBE0-D3(BJ)": 177.7, "r²SCAN-D4": 178.3, "ωB97M(2)": 175.2, "CCSD(T)": 180.9}, "agreement": "They agree on its sign, and span 6 kJ/mol, or 3% of ωB97M-V's.", "the_same_in_plane_waves": {"rev-vdW-DF2": 161.6, "r²SCAN+rVV10": 181.3, "optB88-vdW": 164.0, "RPBE": 125.7}, "PBE0-D3(BJ)_entropy_at_298_K_and_1_bar_J_per_mol_K": 177}, "saddle": {"notes": "It's the lowest of 16 tries with the learned potential, refined in PBE0-D3(BJ). Only the potential's own saddle, which lies close by, was followed downhill to both sides. In ωB97M-V's enthalpy it lies below the separate products.", "over_the_molecule": {"enthalpy_at_298_K_kJ_per_mol": {"ωB97M-V": 117.5, "PBE0-D3(BJ)": 112.1, "r²SCAN-D4": 103.4, "ωB97M(2)": 121.8, "CCSD(T)": 127.5}, "agreement": "They agree on its sign, and span 24 kJ/mol, or 21% of ωB97M-V's.", "the_same_in_plane_waves": {"rev-vdW-DF2": 102.5, "r²SCAN+rVV10": 102.2, "optB88-vdW": 102.9, "RPBE": 102.4}, "PBE0-D3(BJ)_entropy_at_298_K_and_1_bar_J_per_mol_K": -5}, "in_PBE0-D3(BJ)": {"imaginary_wavenumber_cm⁻¹": 366, "breaking": [{"bond": "C–H", "length_Å": 1.954, "PBE0_order": 0.17}, {"bond": "Al–O", "length_Å": 1.845, "PBE0_order": 0.41}], "forming": [{"bond": "Al–H", "length_Å": 1.643, "PBE0_order": 0.59}], "atoms_Å": "Al 0.000 0.000 0.000; C -2.438 0.878 -1.990; H -3.389 0.974 -1.471; H -1.822 1.764 -1.849; H -2.642 0.772 -3.063; C -1.704 -0.349 -1.582; H -1.609 0.090 0.320; C -2.461 -1.617 -1.412; H -1.860 -2.361 -0.893; H -2.667 -1.990 -2.423; H -3.411 -1.459 -0.908; O -0.439 -0.398 -1.747; Cl 0.950 1.873 0.090; Cl 0.913 -1.662 0.906"}}, "forward_rate_at_300_°C": {"log10_per_s_in_100_Pa_of_N2": {"ωB97M-V": 2.0, "PBE0-D3(BJ)": 2.1, "r²SCAN-D4": 2.1, "ωB97M(2)": 1.7, "CCSD(T)": 1.3}, "in_ωB97M-V": {"at_high_pressure": {"log10_per_s": 2.2, "Arrhenius_energy_kJ_per_mol": 125, "log10_of_the_prefactor_per_s": 13.6}, "log10_of_the_share_of_10_Pa_of_this_reactant_that_this_step_alone_would_split_at_equilibrium": -1.3}}}, {"reaction": "Al(CH3CH(CH3)O)Cl2 → Al(CH3)Cl2 + CH3CHO", "how": "C moves from C to Al through a ring of 4 atoms, and the bond between that Al and O breaks", "products_less_the_molecule": {"enthalpy_at_298_K_kJ_per_mol": {"ωB97M-V": 156.6, "PBE0-D3(BJ)": 159.0, "r²SCAN-D4": 158.8, "ωB97M(2)": 157.2, "CCSD(T)": 162.5}, "agreement": "They agree on its sign, and span 6 kJ/mol, or 4% of ωB97M-V's.", "the_same_in_plane_waves": {"rev-vdW-DF2": 147.4, "r²SCAN+rVV10": 162.6, "optB88-vdW": 148.9, "RPBE": 102.8}, "PBE0-D3(BJ)_entropy_at_298_K_and_1_bar_J_per_mol_K": 196}, "saddle": {"notes": "It's the lowest of 16 tries with the learned potential, refined in PBE0-D3(BJ). Only the potential's own saddle, which lies close by, was followed downhill to both sides. In ωB97M-V's enthalpy it lies below the separate products.", "over_the_molecule": {"enthalpy_at_298_K_kJ_per_mol": {"ωB97M-V": 141.8, "PBE0-D3(BJ)": 135.3, "r²SCAN-D4": 122.3, "ωB97M(2)": 147.5, "CCSD(T)": 150.5}, "agreement": "They agree on its sign, and span 28 kJ/mol, or 20% of ωB97M-V's.", "the_same_in_plane_waves": {"rev-vdW-DF2": 125.5, "r²SCAN+rVV10": 121.4, "optB88-vdW": 125.2, "RPBE": 121.7}, "PBE0-D3(BJ)_entropy_at_298_K_and_1_bar_J_per_mol_K": 2}, "in_PBE0-D3(BJ)": {"imaginary_wavenumber_cm⁻¹": 296, "breaking": [{"bond": "C–C", "length_Å": 2.279, "PBE0_order": 0.3}, {"bond": "Al–O", "length_Å": 1.821, "PBE0_order": 0.41}], "forming": [{"bond": "Al–C", "length_Å": 2.046, "PBE0_order": 0.48}], "atoms_Å": "Al 0.000 0.000 0.000; C -1.894 0.447 -0.633; H -2.845 0.235 -0.152; H -1.666 1.488 -0.343; H -2.003 0.432 -1.716; C -1.440 -1.757 -0.274; H -2.076 -1.721 0.617; C -2.052 -2.290 -1.512; H -2.077 -3.379 -1.387; H -1.440 -2.061 -2.382; H -3.074 -1.941 -1.644; O -0.172 -1.810 -0.105; Cl 1.354 0.676 -1.457; Cl 0.268 0.616 1.995"}}, "forward_rate_at_300_°C": {"log10_per_s_in_100_Pa_of_N2": {"ωB97M-V": 0.4, "PBE0-D3(BJ)": 1.0, "r²SCAN-D4": 2.2, "ωB97M(2)": -0.1, "CCSD(T)": -0.4}, "in_ωB97M-V": {"at_high_pressure": {"log10_per_s": 0.4, "Arrhenius_energy_kJ_per_mol": 150, "log10_of_the_prefactor_per_s": 14.1}, "log10_of_the_share_of_10_Pa_of_this_reactant_that_this_step_alone_would_split_at_equilibrium": -0.2}}}, {"reaction": "Al(CH3CH(CH3)O)Cl2 → Al(CH3CHO)Cl2 + CH3", "how": "a covalent bond breaks", "products_less_the_molecule": {"enthalpy_at_298_K_kJ_per_mol": {"ωB97M-V": 366.5, "PBE0-D3(BJ)": 349.5, "r²SCAN-D4": 326.2, "ωB97M(2)": 372.7, "CCSD(T)": 367.4}, "agreement": "They agree on its sign, and span 47 kJ/mol, or 13% of ωB97M-V's.", "the_same_in_plane_waves": {"rev-vdW-DF2": 348.2, "r²SCAN+rVV10": 327.1, "optB88-vdW": 343.4, "RPBE": 307.6}, "PBE0-D3(BJ)_entropy_at_298_K_and_1_bar_J_per_mol_K": 179}, "ceiling_on_the_forward_rate_at_300_°C": {"log10_per_s_in_100_Pa_of_N2": {"ωB97M-V": -13.8, "PBE0-D3(BJ)": -12.3, "r²SCAN-D4": -10.1, "ωB97M(2)": -14.4, "CCSD(T)": -13.9}, "in_ωB97M-V": {"at_high_pressure": {"log10_per_s": -13.8, "Arrhenius_energy_kJ_per_mol": 369, "log10_of_the_prefactor_per_s": 19.8}, "log10_of_the_share_of_10_Pa_of_this_reactant_that_this_step_alone_would_split_at_equilibrium": -9.9}}}, {"reaction": "Al(CH3CH(CH3)O)Cl2 → AlCl2 + CH3CH(CH3)O", "how": "a ligand leaves the metal", "products_less_the_molecule": {"enthalpy_at_298_K_kJ_per_mol": {"ωB97M-V": 478.5, "PBE0-D3(BJ)": 447.7, "r²SCAN-D4": 447.4, "ωB97M(2)": 477.8, "CCSD(T)": 485.3}, "agreement": "They agree on its sign, and span 38 kJ/mol, or 8% of ωB97M-V's.", "the_same_in_plane_waves": {"rev-vdW-DF2": 443.7, "r²SCAN+rVV10": 449.9, "optB88-vdW": 446.0, "RPBE": 400.5}, "PBE0-D3(BJ)_entropy_at_298_K_and_1_bar_J_per_mol_K": 183}, "ceiling_on_the_forward_rate_at_300_°C": {"log10_per_s_in_100_Pa_of_N2": {"ωB97M-V": -24.0, "PBE0-D3(BJ)": -21.2, "r²SCAN-D4": -21.1, "ωB97M(2)": -23.9, "CCSD(T)": -24.6}, "in_ωB97M-V": {"at_high_pressure": {"log10_per_s": -24.0, "Arrhenius_energy_kJ_per_mol": 480, "log10_of_the_prefactor_per_s": 19.8}, "log10_of_the_share_of_10_Pa_of_this_reactant_that_this_step_alone_would_split_at_equilibrium": -14.9}}}, {"reaction": "Al(CH3CH(CH3)O)Cl2 → Al(CH3CH(CH3)O)Cl + Cl", "how": "a ligand leaves the metal", "products_less_the_molecule": {"enthalpy_at_298_K_kJ_per_mol": {"ωB97M-V": 498.4, "PBE0-D3(BJ)": 476.2, "r²SCAN-D4": 481.1, "ωB97M(2)": 486.1, "CCSD(T)": 486.4}, "agreement": "They agree on its sign, and span 22 kJ/mol, or 4% of ωB97M-V's.", "the_same_in_plane_waves": {"rev-vdW-DF2": 468.4, "r²SCAN+rVV10": 481.9, "optB88-vdW": 466.2, "RPBE": 447.6}, "spin–orbit_shift_within_those_kJ_per_mol (only degenerate radicals' and atoms' first-order lowering)": -3.7, "PBE0-D3(BJ)_entropy_at_298_K_and_1_bar_J_per_mol_K": 137}, "ceiling_on_the_forward_rate_at_300_°C": {"log10_per_s_in_100_Pa_of_N2": {"ωB97M-V": -28.3, "PBE0-D3(BJ)": -26.3, "r²SCAN-D4": -26.8, "ωB97M(2)": -27.2, "CCSD(T)": -27.3}, "in_ωB97M-V": {"at_high_pressure": {"log10_per_s": -28.3, "Arrhenius_energy_kJ_per_mol": 497, "log10_of_the_prefactor_per_s": 17.0}, "log10_of_the_share_of_10_Pa_of_this_reactant_that_this_step_alone_would_split_at_equilibrium": -17.1}}}, {"reaction": "Al(CH3CH(CH3)O)Cl2 → Al(CH3CH(CH2)O)Cl + HCl", "how": "an elimination", "products_less_the_molecule": {"enthalpy_at_298_K_kJ_per_mol": {"ωB97M-V": 243.2, "PBE0-D3(BJ)": 242.4, "r²SCAN-D4": 247.6, "ωB97M(2)": 242.2, "CCSD(T)": 246.4}, "agreement": "They agree on its sign, and span 5 kJ/mol, or 2% of ωB97M-V's.", "the_same_in_plane_waves": {"rev-vdW-DF2": 228.7, "r²SCAN+rVV10": 249.5, "optB88-vdW": 235.4, "RPBE": 210.3}, "PBE0-D3(BJ)_entropy_at_298_K_and_1_bar_J_per_mol_K": 136}, "saddle": "In 48 tries the learned potential found no saddle that joins these, which doesn't show that there is none. It has no rate."}], "these_channels_together": {"conditions": "10 Pa of the vapour in 100 Pa of N2. In ωB97M-V at 300 °C the fastest is Al(CH3CH(CH3)O)Cl2 → AlHCl2 + CH3C(CH3)O, which has the rate of its saddle. It's for single molecules, with no oligomer counted.", "fastest_of_them_at_300_°C": {"ωB97M-V": "Al(CH3CH(CH3)O)Cl2 → AlHCl2 + CH3C(CH3)O", "PBE0-D3(BJ)": "Al(CH3CH(CH3)O)Cl2 → AlHCl2 + CH3C(CH3)O", "r²SCAN-D4": "Al(CH3CH(CH3)O)Cl2 → Al(CH3)Cl2 + CH3CHO", "ωB97M(2)": "Al(CH3CH(CH3)O)Cl2 → AlHCl2 + CH3C(CH3)O", "CCSD(T)": "Al(CH3CH(CH3)O)Cl2 → AlHCl2 + CH3C(CH3)O"}, "log10_of_the_forward_rate_per_s": {"100 °C": {"ωB97M-V": -5.5, "PBE0-D3(BJ)": -5.5, "r²SCAN-D4": -4.1, "ωB97M(2)": -5.4, "CCSD(T)": -6.2}, "200 °C": {"ωB97M-V": -0.5, "PBE0-D3(BJ)": -0.6, "r²SCAN-D4": -0.2, "ωB97M(2)": -0.7, "CCSD(T)": -1.3}, "300 °C": {"ωB97M-V": 2.0, "PBE0-D3(BJ)": 2.1, "r²SCAN-D4": 2.5, "ωB97M(2)": 1.7, "CCSD(T)": 1.3}, "400 °C": {"ωB97M-V": 3.6, "PBE0-D3(BJ)": 3.8, "r²SCAN-D4": 4.1, "ωB97M(2)": 3.4, "CCSD(T)": 3.1}}, "spread_across_methods_in_powers_of_ten": {"100 °C": 2.1, "200 °C": 1.2, "300 °C": 1.2, "400 °C": 1.1}, "°C_at_which_the_forward_rate_reaches_0.01_per_s": {"ωB97M-V": 165, "PBE0-D3(BJ)": 165, "r²SCAN-D4": 150, "ωB97M(2)": 165, "CCSD(T)": 180}, "°C_at_which_Al(CH3CH(CH3)O)Cl2 → AlHCl2 + CH3C(CH3)O_alone_would_split_1%_of_10_Pa_of_its_reactant_at_equilibrium": {"ωB97M-V": 255, "PBE0-D3(BJ)": 260, "r²SCAN-D4": 260, "ωB97M(2)": 250, "CCSD(T)": 270}}, "species": [{"species": "Al(CH3CH(CH3)O)Cl2", "spin_in_ωB97M-V": "singlet", "in_PBE0-D3(BJ)": {"ligands": [{"ligand": "CH3CH(CH3)O", "count": 1, "distances_Å": {"Al–O": [1.663]}, "summed_bond_order": 0.83, "intrinsic_charge_e": -0.45}, {"ligand": "Cl", "count": 2, "distances_Å": {"Al–Cl": [2.083]}, "summed_bond_order": 0.93, "intrinsic_charge_e": -0.37}], "centre's_charge_e": {"intrinsic": 1.18, "Bader": 2.45}, "dipole_moment_D": 2.24, "highest_filled_level_eV": -8.49, "orbital_gap_eV": 7.48, "zero_point_energy_kJ_per_mol": 268.0, "entropy_at_298_K_J_per_mol_K": 407, "atoms_Å": "Al 0.000 0.000 0.000; C 3.301 0.914 -0.442; H 2.963 1.171 0.565; H 4.391 0.862 -0.430; H 3.004 1.711 -1.125; C 2.705 -0.409 -0.879; H 3.069 -0.644 -1.885; C 3.081 -1.544 0.052; H 4.163 -1.681 0.076; H 2.743 -1.331 1.070; H 2.625 -2.478 -0.280; O 1.299 -0.303 -0.992; Cl 0.188 0.331 2.048; Cl -1.894 0.051 -0.841"}}, {"species": "Al(CH3CH(CH3)O)Cl", "spin_in_ωB97M-V": "doublet", "in_PBE0-D3(BJ)": {"ligands": [{"ligand": "CH3CH(CH3)O", "count": 1, "distances_Å": {"Al–O": [1.675]}, "summed_bond_order": 0.87, "intrinsic_charge_e": -0.45}, {"ligand": "Cl", "count": 1, "distances_Å": {"Al–Cl": [2.121]}, "summed_bond_order": 0.96, "intrinsic_charge_e": -0.39}], "centre's_charge_e": {"intrinsic": 0.84, "Bader": 1.68}, "atoms_Å": "Al 0.000 0.000 0.000; C 2.222 -0.412 2.664; H 2.755 -0.868 3.501; H 2.682 -0.762 1.736; H 2.345 0.670 2.728; C 0.753 -0.783 2.697; H 0.322 -0.432 3.642; C 0.539 -2.280 2.591; H 0.971 -2.661 1.662; H 1.015 -2.798 3.426; H -0.526 -2.516 2.604; O 0.051 -0.110 1.671; Cl 1.305 -1.131 -1.232"}}, {"species": "Cl", "spin_in_ωB97M-V": "doublet"}, {"species": "AlCl2", "spin_in_ωB97M-V": "doublet", "in_PBE0-D3(BJ)": {"ligands": [{"ligand": "Cl", "count": 2, "distances_Å": {"Al–Cl": [2.101]}, "summed_bond_order": 1.0, "intrinsic_charge_e": -0.36}], "centre's_charge_e": {"intrinsic": 0.72, "Bader": 1.63}, "atoms_Å": "Al 0.000 0.000 0.000; Cl 0.982 0.994 1.569; Cl 0.280 -2.070 -0.223"}}, {"species": "CH3CH(CH3)O", "spin_in_ωB97M-V": "doublet", "in_PBE0-D3(BJ)": {"bond_lengths_Å": {"C–H": [1.09, 1.11], "C–C": [1.52], "C–O": [1.36]}, "atoms_Å": "C 0.000 0.000 0.000; H 0.848 0.132 0.674; H -0.761 0.743 0.237; H 0.347 0.173 -1.021; C -0.574 -1.407 0.118; H -0.933 -1.540 1.164; C 0.446 -2.505 -0.165; H 0.807 -2.418 -1.191; H 1.303 -2.422 0.506; H -0.008 -3.488 -0.041; O -1.732 -1.568 -0.580"}}, {"species": "Al(CH3CHO)Cl2", "spin_in_ωB97M-V": "doublet", "in_PBE0-D3(BJ)": {"ligands": [{"ligand": "CH3CHO", "count": 1, "distances_Å": {"Al–O": [1.741]}, "summed_bond_order": 0.56, "intrinsic_charge_e": -0.43}, {"ligand": "Cl", "count": 2, "distances_Å": {"Al–Cl": [2.078]}, "summed_bond_order": 0.95, "intrinsic_charge_e": -0.36}], "centre's_charge_e": {"intrinsic": 1.15, "Bader": 2.42}, "atoms_Å": "Al 0.000 0.000 0.000; C -2.067 -0.188 -2.520; H -1.599 0.777 -2.720; H -2.007 -0.779 -3.444; H -3.121 -0.039 -2.286; C -1.378 -0.905 -1.422; H -1.898 -1.726 -0.922; O -0.023 -0.981 -1.438; Cl 0.148 -0.911 1.862; Cl 0.333 2.043 -0.190"}}, {"species": "CH3", "spin_in_ωB97M-V": "doublet", "in_PBE0-D3(BJ)": {"bond_lengths_Å": {"C–H": [1.08]}, "atoms_Å": "C 0.000 0.000 0.000; H 0.208 0.568 0.894; H -0.318 -1.029 0.076; H 0.110 0.460 -0.970"}}, {"species": "Al(CH3)Cl2", "spin_in_ωB97M-V": "singlet", "in_PBE0-D3(BJ)": {"ligands": [{"ligand": "CH3", "count": 1, "distances_Å": {"Al–C": [1.927]}, "summed_bond_order": 0.84, "intrinsic_charge_e": -0.35}, {"ligand": "Cl", "count": 2, "distances_Å": {"Al–Cl": [2.09]}, "summed_bond_order": 0.95, "intrinsic_charge_e": -0.37}], "centre's_charge_e": {"intrinsic": 1.09, "Bader": 2.35}, "atoms_Å": "Al 0.000 0.000 0.000; C -1.250 -0.469 1.389; H -1.910 -1.269 1.043; H -1.883 0.382 1.645; H -0.740 -0.816 2.289; Cl -0.608 1.071 -1.688; Cl 2.016 -0.542 0.087"}}, {"species": "CH3CHO", "spin_in_ωB97M-V": "singlet", "in_PBE0-D3(BJ)": {"bond_lengths_Å": {"C–H": [1.09, 1.11], "C–C": [1.49], "C–O": [1.2]}, "atoms_Å": "C 0.000 0.000 0.000; H 0.136 1.085 -0.033; H -0.879 -0.221 -0.612; H -0.163 -0.328 1.025; C 1.198 -0.668 -0.592; H 1.428 -0.382 -1.640; O 1.891 -1.462 -0.018"}}, {"species": "AlHCl2", "spin_in_ωB97M-V": "singlet", "in_PBE0-D3(BJ)": {"ligands": [{"ligand": "Cl", "count": 2, "distances_Å": {"Al–Cl": [2.081]}, "summed_bond_order": 0.97, "intrinsic_charge_e": -0.36}, {"ligand": "H", "count": 1, "distances_Å": {"Al–H": [1.561]}, "summed_bond_order": 0.88, "intrinsic_charge_e": -0.23}], "centre's_charge_e": {"intrinsic": 0.96, "Bader": 2.33}, "atoms_Å": "Al 0.000 0.000 0.000; Cl 1.600 0.679 -1.145; Cl 0.069 -1.948 0.728; H -1.218 0.928 0.305"}}, {"species": "CH3C(CH3)O", "spin_in_ωB97M-V": "singlet", "in_PBE0-D3(BJ)": {"bond_lengths_Å": {"C–H": [1.09], "C–C": [1.51], "C–O": [1.21]}, "atoms_Å": "C 0.000 0.000 0.000; H 0.610 -0.391 0.818; H 0.644 0.311 -0.819; H -0.543 0.861 0.397; C -0.964 -1.057 -0.469; C -1.972 -1.537 0.541; H -1.468 -1.893 1.443; H -2.614 -0.707 0.847; H -2.581 -2.332 0.116; O -0.931 -1.495 -1.592"}}, {"species": "Al(CH3CH(CH2)O)Cl", "spin_in_ωB97M-V": "singlet", "in_PBE0-D3(BJ)": {"ligands": [{"ligand": "CH3CH(CH2)O", "count": 1, "distances_Å": {"Al–C": [1.931], "Al–O": [1.708]}, "summed_bond_order": 1.56, "intrinsic_charge_e": -0.85}, {"ligand": "Cl", "count": 1, "distances_Å": {"Al–Cl": [2.08]}, "summed_bond_order": 0.99, "intrinsic_charge_e": -0.35}], "centre's_charge_e": {"intrinsic": 1.19, "Bader": 2.34}, "atoms_Å": "Al 0.000 0.000 0.000; C -1.602 -1.023 0.341; H -2.328 -0.637 1.055; H -2.130 -1.439 -0.516; C -0.557 -1.981 0.970; H -0.533 -2.928 0.422; C -0.774 -2.237 2.441; H -0.834 -1.291 2.988; H -1.703 -2.787 2.603; H 0.055 -2.814 2.853; O 0.734 -1.337 0.770; Cl 0.816 1.726 -0.826"}}, {"species": "HCl", "spin_in_ωB97M-V": "singlet", "in_PBE0-D3(BJ)": {"bond_lengths_Å": {"Cl–H": [1.28]}, "atoms_Å": "Cl 0.000 0.000 0.000; H -1.251 0.157 -0.211"}}], "relaxed_again_in_plane_waves": {"method": "From the same search, relaxed in rev-vdW-DF2 with the spin held, and with vibrations by finite differences. Its entropy is harmonic, at 1 bar, with softer modes raised to 50 cm⁻¹.", "species": [{"species": "Al(CH3CH(CH3)O)Cl2", "in_rev-vdW-DF2": {"spin": "singlet", "entropy_at_298_K_J_per_mol_K": 424, "wavenumbers_cm⁻¹_(imaginary_as_negative)": "13 53 62 130 208 215 222 260 315 398 421 476 597 705 868 902 916 1037 1112 1122 1156 1324 1332 1351 1367 1429 1433 1443 1456 2887 2944 2948 3016 3018 3021 3024"}}]}, "run_times": ["search over shapes, conformers and spins, with the learned potential OrbMol-v2, 12 runs (2 to 14 atoms): 6 to 62 s each on 4 vCPUs (AMD EPYC, Intel Xeon).", "rev-vdW-DF2 relaxations and vibrations in plane waves, in the DFT code (14 atoms): 1,453 s on 8 vCPUs (AMD EPYC).", "single points in four functionals in plane waves, in the DFT code, 16 runs (1 to 14 atoms): 42 to 344 s each on 8 vCPUs (AMD EPYC).", "PBE0-D3(BJ) relaxations and vibrations, in the DFT code (14 atoms): 93 s on 8 vCPUs (AMD EPYC).", "single points in four functionals, with PBE0's charges and bond orders, in the DFT code, 3 runs (14 atoms): 63 to 75 s each on 8 vCPUs (AMD EPYC).", "survey of the ways to fall apart, with the learned potential OrbMol-v2 (14 atoms): 64 s on 4 vCPUs (AMD EPYC).", "CCSD(T) in a triple-zeta basis, and MP2 in a quadruple-zeta one, in the DFT code, 6 runs (10 to 14 atoms): 44 to 232 s each on 16 vCPUs (AMD EPYC).", "PBE0-D3(BJ) relaxations and vibrations, in the DFT code, 12 runs (1 to 13 atoms): 5 to 363 s each on 4 vCPUs (AMD EPYC).", "single points in four functionals, with PBE0's charges and bond orders, in the DFT code, 12 runs (1 to 13 atoms): 4 to 101 s each on 4 vCPUs (AMD EPYC).", "CCSD(T) in a triple-zeta basis, and MP2 in a quadruple-zeta one, in the DFT code, 6 runs (1 to 7 atoms): 3 to 10 s each on 4 vCPUs (AMD EPYC).", "CCSD(T) in a triple-zeta basis, and MP2 in a quadruple-zeta one, in the DFT code, 3 runs (7 to 11 atoms): 12 to 164 s each on 8 vCPUs (AMD EPYC).", "search for a saddle point, with the learned potential OrbMol-v2, 5 runs (14 atoms): 136 to 339 s each on 4 vCPUs (AMD EPYC, Intel Xeon).", "PBE0-D3(BJ) saddle search and vibrations, in the DFT code, 2 runs (14 atoms): 61 to 88 s each on 8 vCPUs (AMD EPYC)."]}